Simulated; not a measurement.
{"series": "Core levels after adsorption of HfCl4 on wurtzite ZnO(10-10)", "what_changes": "how the surface is ended", "about": "These values are gathered from the members' own records, and the series may have further members that aren't given here. A pair of members is compared in the methods that have both. The methods disagree on it if two put it in opposite orders, each by more than any stated margin, and it's otherwise too close to tell if one is within that margin. Signs are counted likewise. A percentage is null where the mean size is within the margin. Agreement between methods doesn't show that they're right.", "quantities": [{"quantity": "Hf 4f7/2 binding energy from the clean face's vacuum level, in eV", "methods_and_checks": ["Plane-wave PAW DFT in VASP 6.6.1, as the difference of total energies with and without a core hole, corrected on a surface for the hole's periodic images. Each functional takes the same structure, which r²SCAN+rVV10 in our DFT code relaxed, mostly from a learned potential's proposal. Each element's binding energies are tied to one measured line, so the functionals' agreement on their size shows little, and it's their changes between members that test them. The runs have a frozen core, and on our test molecules r²SCAN's 2p shifts of Al, Si, P and S were on average 6 to 7% larger than all-electron PySCF's, by up to 0.6 eV, and some metals' were off by as large a share or more. A small shift whose initial- and final-state parts nearly cancel can be off by a larger one. A member with unlike atoms of an element gives the sort that its note names. Unless the quantity names an element, that atom can be of another element from one member to the next, as the one that binds comes first. Outside metals each face has its own zero, its vacuum level, so a change of binding energy between faces includes that of their potentials, and spectra wouldn't show it as it stands. Members can differ in their site and coverage, and their own records have the known errors."], "members": [{"member": "bare wurtzite ZnO(10-10)", "note": "4f7/2 of Hf in HfCl4, bonded to 4 Cl, and to 2 O of the surface; its own record has a doubt; its sort is unchecked against measurements. Its energy was slow to settle, probably as electrons drifted into a level that the hole pulls down, so every functional's value may include some or all of that transfer.", "r²SCAN": 22.7, "HSE06": 22.78, "PBEsol": 22.24}, {"member": "fluorinated wurtzite ZnO(10-10), with 11.9 F per nm²", "note": "4f7/2 of Hf in HfCl4, bonded to 4 Cl, and to O and F of the surface; its sort is unchecked against measurements", "r²SCAN": 24.06, "HSE06": 24.22, "PBEsol": 23.48}], "agreement": {"margin": 0.1, "all methods": {"on_each_member's_sign": {"agree": 2, "disagree": 0}, "on_each_pair's_order": {"agree": 1, "disagree": 0}}, "HSE06 against r²SCAN": {"on_each_member's_sign": {"agree": 2, "disagree": 0}, "on_each_pair's_order": {"agree": 1, "disagree": 0}, "mean_difference": 0.12, "mean_absolute_difference_as_percent_of_the_mean_size": 0.5, "mean_absolute_difference_in_changes_between_members_as_percent_of_their_mean_size": 5.9}, "PBEsol against r²SCAN": {"on_each_member's_sign": {"agree": 2, "disagree": 0}, "on_each_pair's_order": {"agree": 1, "disagree": 0}, "mean_difference": -0.52, "mean_absolute_difference_as_percent_of_the_mean_size": 2.2, "mean_absolute_difference_in_changes_between_members_as_percent_of_their_mean_size": 8.8}}}, {"quantity": "shift from free HfCl4's Hf bonded to 4 Cl, in eV", "methods_and_checks": ["Plane-wave PAW DFT in VASP 6.6.1, as the difference of total energies with and without a core hole, corrected on a surface for the hole's periodic images. Each functional takes the same structure, which r²SCAN+rVV10 in our DFT code relaxed, mostly from a learned potential's proposal. Each element's binding energies are tied to one measured line, so the functionals' agreement on their size shows little, and it's their changes between members that test them. The runs have a frozen core, and on our test molecules r²SCAN's 2p shifts of Al, Si, P and S were on average 6 to 7% larger than all-electron PySCF's, by up to 0.6 eV, and some metals' were off by as large a share or more. A small shift whose initial- and final-state parts nearly cancel can be off by a larger one. A member with unlike atoms of an element gives the sort that its note names. Unless the quantity names an element, that atom can be of another element from one member to the next, as the one that binds comes first. Outside metals each face has its own zero, its vacuum level, so a change of binding energy between faces includes that of their potentials, and spectra wouldn't show it as it stands. Members can differ in their site and coverage, and their own records have the known errors."], "members": [{"member": "bare wurtzite ZnO(10-10)", "note": "4f7/2 of Hf in HfCl4, bonded to 4 Cl, and to 2 O of the surface; counted from free HfCl4's Hf bonded to 4 Cl; its own record has a doubt; its sort is unchecked against measurements. Its energy was slow to settle, probably as electrons drifted into a level that the hole pulls down, so every functional's value may include some or all of that transfer.", "r²SCAN": -1.57, "HSE06": -1.49, "PBEsol": -1.65}, {"member": "fluorinated wurtzite ZnO(10-10), with 11.9 F per nm²", "note": "4f7/2 of Hf in HfCl4, bonded to 4 Cl, and to O and F of the surface; counted from free HfCl4's Hf bonded to 4 Cl; its sort is unchecked against measurements", "r²SCAN": -0.21, "HSE06": -0.05, "PBEsol": -0.41}], "agreement": {"margin": 0.1, "all methods": {"on_each_member's_sign": {"agree": 1, "disagree": 0, "too_close_to_tell": 1}, "on_each_pair's_order": {"agree": 1, "disagree": 0}}, "HSE06 against r²SCAN": {"on_each_member's_sign": {"agree": 1, "disagree": 0, "too_close_to_tell": 1}, "on_each_pair's_order": {"agree": 1, "disagree": 0}, "mean_difference": 0.12, "mean_absolute_difference_as_percent_of_the_mean_size": 13.5, "mean_absolute_difference_in_changes_between_members_as_percent_of_their_mean_size": 5.9}, "PBEsol against r²SCAN": {"on_each_member's_sign": {"agree": 2, "disagree": 0}, "on_each_pair's_order": {"agree": 1, "disagree": 0}, "mean_difference": -0.14, "mean_absolute_difference_as_percent_of_the_mean_size": 15.7, "mean_absolute_difference_in_changes_between_members_as_percent_of_their_mean_size": 8.8}}}, {"quantity": "Cl 2p3/2 binding energy from the clean face's vacuum level, in eV", "methods_and_checks": ["Plane-wave PAW DFT in VASP 6.6.1, as the difference of total energies with and without a core hole, corrected on a surface for the hole's periodic images. Each functional takes the same structure, which r²SCAN+rVV10 in our DFT code relaxed, mostly from a learned potential's proposal. Each element's binding energies are tied to one measured line, so the functionals' agreement on their size shows little, and it's their changes between members that test them. The runs have a frozen core, and on our test molecules r²SCAN's 2p shifts of Al, Si, P and S were on average 6 to 7% larger than all-electron PySCF's, by up to 0.6 eV, and some metals' were off by as large a share or more. A small shift whose initial- and final-state parts nearly cancel can be off by a larger one. A member with unlike atoms of an element gives the sort that its note names. Unless the quantity names an element, that atom can be of another element from one member to the next, as the one that binds comes first. Outside metals each face has its own zero, its vacuum level, so a change of binding energy between faces includes that of their potentials, and spectra wouldn't show it as it stands. Members can differ in their site and coverage, and their own records have the known errors."], "members": [{"member": "bare wurtzite ZnO(10-10)", "note": "2p3/2 of Cl in HfCl4, bonded to Hf, and to Zn of the surface; its sort is unchecked against measurements", "r²SCAN": 204.33, "HSE06": 204.37, "PBEsol": 204.3}, {"member": "fluorinated wurtzite ZnO(10-10), with 11.9 F per nm²", "note": "2p3/2 of Cl in HfCl4, bonded to Hf, and to Zn of the surface; its sort is unchecked against measurements", "r²SCAN": 205.84, "HSE06": 205.96, "PBEsol": 205.69}], "agreement": {"margin": 0.1, "all methods": {"on_each_member's_sign": {"agree": 2, "disagree": 0}, "on_each_pair's_order": {"agree": 1, "disagree": 0}}, "HSE06 against r²SCAN": {"on_each_member's_sign": {"agree": 2, "disagree": 0}, "on_each_pair's_order": {"agree": 1, "disagree": 0}, "mean_difference": 0.08, "mean_absolute_difference_as_percent_of_the_mean_size": 0.0, "mean_absolute_difference_in_changes_between_members_as_percent_of_their_mean_size": 5.3}, "PBEsol against r²SCAN": {"on_each_member's_sign": {"agree": 2, "disagree": 0}, "on_each_pair's_order": {"agree": 1, "disagree": 0}, "mean_difference": -0.09, "mean_absolute_difference_as_percent_of_the_mean_size": 0.0, "mean_absolute_difference_in_changes_between_members_as_percent_of_their_mean_size": 7.9}}}, {"quantity": "shift from free HfCl4's Cl bonded to Hf, in eV", "methods_and_checks": ["Plane-wave PAW DFT in VASP 6.6.1, as the difference of total energies with and without a core hole, corrected on a surface for the hole's periodic images. Each functional takes the same structure, which r²SCAN+rVV10 in our DFT code relaxed, mostly from a learned potential's proposal. Each element's binding energies are tied to one measured line, so the functionals' agreement on their size shows little, and it's their changes between members that test them. The runs have a frozen core, and on our test molecules r²SCAN's 2p shifts of Al, Si, P and S were on average 6 to 7% larger than all-electron PySCF's, by up to 0.6 eV, and some metals' were off by as large a share or more. A small shift whose initial- and final-state parts nearly cancel can be off by a larger one. A member with unlike atoms of an element gives the sort that its note names. Unless the quantity names an element, that atom can be of another element from one member to the next, as the one that binds comes first. Outside metals each face has its own zero, its vacuum level, so a change of binding energy between faces includes that of their potentials, and spectra wouldn't show it as it stands. Members can differ in their site and coverage, and their own records have the known errors."], "members": [{"member": "bare wurtzite ZnO(10-10)", "note": "2p3/2 of Cl in HfCl4, bonded to Hf, and to Zn of the surface; counted from free HfCl4's Cl bonded to Hf; its sort is unchecked against measurements", "r²SCAN": -1.8, "HSE06": -1.78, "PBEsol": -1.84}, {"member": "fluorinated wurtzite ZnO(10-10), with 11.9 F per nm²", "note": "2p3/2 of Cl in HfCl4, bonded to Hf, and to Zn of the surface; counted from free HfCl4's Cl bonded to Hf; its sort is unchecked against measurements", "r²SCAN": -0.29, "HSE06": -0.18, "PBEsol": -0.45}], "agreement": {"margin": 0.1, "all methods": {"on_each_member's_sign": {"agree": 2, "disagree": 0}, "on_each_pair's_order": {"agree": 1, "disagree": 0}}, "HSE06 against r²SCAN": {"on_each_member's_sign": {"agree": 2, "disagree": 0}, "on_each_pair's_order": {"agree": 1, "disagree": 0}, "mean_difference": 0.065, "mean_absolute_difference_as_percent_of_the_mean_size": 6.2, "mean_absolute_difference_in_changes_between_members_as_percent_of_their_mean_size": 6.0}, "PBEsol against r²SCAN": {"on_each_member's_sign": {"agree": 2, "disagree": 0}, "on_each_pair's_order": {"agree": 1, "disagree": 0}, "mean_difference": -0.1, "mean_absolute_difference_as_percent_of_the_mean_size": 9.6, "mean_absolute_difference_in_changes_between_members_as_percent_of_their_mean_size": 7.9}}}, {"quantity": "shift from the substrate's own line, of a surface atom that the species has changed, in eV", "methods_and_checks": ["Plane-wave PAW DFT in VASP 6.6.1, as the difference of total energies with and without a core hole, corrected on a surface for the hole's periodic images. Each functional takes the same structure, which r²SCAN+rVV10 in our DFT code relaxed, mostly from a learned potential's proposal. Each element's binding energies are tied to one measured line, so the functionals' agreement on their size shows little, and it's their changes between members that test them. The runs have a frozen core, and on our test molecules r²SCAN's 2p shifts of Al, Si, P and S were on average 6 to 7% larger than all-electron PySCF's, by up to 0.6 eV, and some metals' were off by as large a share or more. A small shift whose initial- and final-state parts nearly cancel can be off by a larger one. A member with unlike atoms of an element gives the sort that its note names. Unless the quantity names an element, that atom can be of another element from one member to the next, as the one that binds comes first. Outside metals each face has its own zero, its vacuum level, so a change of binding energy between faces includes that of their potentials, and spectra wouldn't show it as it stands. Members can differ in their site and coverage, and their own records have the known errors."], "members": [{"member": "bare wurtzite ZnO(10-10)", "note": "2p3/2 of surface Zn bonded to 3 O, and to Cl of the species; the mean of 2 at 0.35 and 2 at 1.00 in r²SCAN; its sort is unchecked against measurements", "r²SCAN": 0.68, "HSE06": 0.7, "PBEsol": 0.64}, {"member": "fluorinated wurtzite ZnO(10-10), with 11.9 F per nm²", "note": "1s of surface O bonded to 2 Zn, and to Hf of the species; its sort is unchecked against measurements", "r²SCAN": 0.26, "HSE06": 0.28, "PBEsol": 0.21}], "agreement": {"margin": 0.1, "all methods": {"on_each_member's_sign": {"agree": 2, "disagree": 0}, "on_each_pair's_order": {"agree": 1, "disagree": 0}}, "HSE06 against r²SCAN": {"on_each_member's_sign": {"agree": 2, "disagree": 0}, "on_each_pair's_order": {"agree": 1, "disagree": 0}, "mean_difference": 0.02, "mean_absolute_difference_as_percent_of_the_mean_size": 4.3, "mean_absolute_difference_in_changes_between_members_as_percent_of_their_mean_size": 0.0}, "PBEsol against r²SCAN": {"on_each_member's_sign": {"agree": 2, "disagree": 0}, "on_each_pair's_order": {"agree": 1, "disagree": 0}, "mean_difference": -0.045, "mean_absolute_difference_as_percent_of_the_mean_size": 9.6, "mean_absolute_difference_in_changes_between_members_as_percent_of_their_mean_size": 2.4}}}]}